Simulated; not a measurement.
{"formula": "Cu6Zn3As4S12", "space_group": "R3", "property": "self-trapping of a carrier as a small polaron", "of": {"carrier": "electron"}, "method": {"name": "r²SCAN supercell at one k-point, searched from several distortions in PBEsol, with the carrier's self-interaction avoided by taking its energy from an orbital of the distorted, neutral cell and its forces from a run with a twentieth of it, and corrected for the cell's size", "program": "VASP 6.6.1, with our DFT code for the permittivities, and pydefect 0.10.1 for the correction", "known_error": "In 34 cases in oxides and halides, of which only three were free holes, it agreed with measurement on whether a carrier traps itself."}, "notes": ["A starting distortion around a single atom was calculated for As and Cu, and for no other element.", "The remaining notes are on the crystal's structure and ground state.", "r²SCAN puts Cu's and Ag's filled d levels too high, so such a compound's gap is typically 0.6 to 1.1 eV too narrow, and can close."], "values": {"trapping_energy_eV": 0.0}, "structure": {"cell": {"a": 13.43, "c": 9.141}, "sites": [["Cu", "9b", 0.037, 0.592, 0], ["Cu", "9b", 0.0526, 0.1674, 0.6776], ["Zn", "9b", 0.1067, 0.3584, 0.9963], ["As", "3a", 0, 0, 0.3121], ["As", "9b", 0.1629, 0.1168, 0.9969], ["S", "9b", 0.0311, 0.5977, 0.7501], ["S", "9b", 0.0453, 0.1694, 0.4274], ["S", "9b", 0.1052, 0.3551, 0.7393], ["S", "9b", 0.1921, 0.1317, 0.7541]], "relaxed_in": "r²SCAN", "starting_structure": "a calculated one from the Materials Cloud three-dimensional crystals database, as copied in the data set Massive Atomic Diversity"}, "ground_state": {"method": "r²SCAN", "program": "our DFT code", "energy_above_hull_meV_per_atom": 32, "magnetic_order": "none"}, "notes_on_the_results": {"notes": ["The supercell has 50 atoms, and its images lie 9.9 Å apart. In that cell, at one mean-value k-point, away from Γ, VASP relaxed five starting distortions with PBEsol, in which none bound the electron, and then the likeliest of them with r²SCAN. In r²SCAN, at that k-point, the undistorted cell's lowest empty orbital is 40% on S, 33% on As, 21% on Cu and 6% on Zn, counting only what lies within spheres about the atoms, which would miss much of it if it is s-like. The electron's level is the energy of the lowest empty orbital of the distorted, neutral cell.", "A localised electron is only metastable, and costs 0.12 eV more than a free one at the conduction-band bottom. So the trapping energy is given as 0. Its level lies 0.37 eV below that edge, and the distortion costs 0.49 eV.", "26% of its orbital is on one As, with 26% in all on two S, up to 5.3 Å away. The As's 3 bonds to S, of 2.30 Å, change by between −0.03 and +0.39 Å. The As moves 0.30 Å relative to those neighbours.", "These energies already include pydefect's correction for the cell's small size, mostly for the ions' polarisation beyond it. It lowers the electron's energy by 0.02 eV and deepens its level by 0.06 eV, but those parts depend on the supercell, and only the totals belong to the crystal. The correction uses a high-frequency permittivity of 9.6 to 9.8 by axis, and a static permittivity of 12.1 to 12.3 by axis."]}, "run_times": {"this_property": ["Our DFT code, r²SCAN single point (25 atoms, 3×3×3 k-mesh): 21 s on 4 vCPUs (AMD EPYC).", "Our DFT code, r²SCAN DFPT Γ-point phonons, permittivity and Born charges with their ground state (25 atoms, 4×4×4 k-mesh, further k-points of its own for the field's response): 6.5 min on 16 vCPUs (AMD EPYC).", "pydefect, finite-size charge corrections: 5 s on 4 vCPUs (AMD EPYC)."]}}